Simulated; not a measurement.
{"material": "amorphous Si₅₉Al₂₄Ba₁₇ oxide", "nominal_atomic_percent": {"Al": 8.86, "Ba": 6.27, "O": 63.1, "Si": 21.77}, "how_its_cells_were_made": "The learned potential PET-MAD-S 1.6 cooled 6 melts of about 100 atoms (starting temperature 4200 to 4400 K) at 93 to 97 K/ps, with its pressure corrected to DFT's, to 45% of their starting temperature, and then to 300 K in a few ps. VASP, in r²SCAN+rVV10 without spin, then relaxed each glass's atoms and volume at 0 K. Springs kept the hot anions from pairing. So fast a quench leaves more disorder than a real glass has, and the composition may really crystallise or unmix.", "cell": "Number 3 of 6. One cell's values scatter about the glass's.", "atoms_in_the_cell": {"Al": 8, "Ba": 7, "O": 63, "Si": 22}, "structure": {"method": "A learned potential's quench, last relaxed in r²SCAN+rVV10 by our DFT code.", "cubic_cell_side_angstrom": 11.51, "positions_angstrom": {"Al": [[10.76, 7.23, 5.96], [7.83, 1.79, 0.2], [4.84, 3.14, 11.44], [0.79, 7.11, 1.15], [1.56, 3.1, 4.19], [6.52, 3.61, 1.84], [5.02, 0.89, 3.42], [3.48, 4.85, 6.36]], "Ba": [[5.83, 10.61, 6.5], [2.61, 0.34, 10.2], [11.26, 1.07, 6.66], [2.69, 6.41, 9.61], [8.18, 7.58, 3.33], [3.86, 5.96, 2.79], [6.14, 8.51, 11.28]], "O": [[9.04, 7.35, 6.0], [11.22, 3.55, 7.67], [3.35, 9.47, 2.43], [2.64, 2.96, 5.56], [4.38, 8.41, 4.52], [2.43, 7.67, 0.75], [11.37, 8.46, 1.73], [6.57, 3.65, 7.9], [7.03, 8.75, 5.45], [8.29, 3.27, 1.29], [1.0, 4.17, 9.88], [11.37, 8.76, 6.5], [8.34, 9.12, 1.28], [6.44, 1.13, 8.43], [0.65, 1.58, 4.05], [1.3, 8.18, 8.82], [6.18, 2.2, 0.6], [10.11, 4.82, 2.63], [2.24, 4.47, 7.63], [10.37, 2.13, 2.24], [3.71, 1.03, 2.34], [5.65, 8.16, 2.33], [1.03, 5.95, 2.44], [2.98, 6.46, 5.59], [4.29, 2.2, 7.37], [4.61, 7.97, 7.11], [0.21, 6.21, 11.28], [8.61, 2.17, 7.33], [1.5, 10.18, 0.68], [10.1, 5.11, 9.45], [1.06, 10.58, 7.85], [4.67, 1.15, 5.11], [2.62, 9.25, 6.14], [5.49, 10.69, 3.5], [3.76, 10.75, 8.09], [3.24, 2.57, 0.27], [6.89, 6.73, 7.29], [0.46, 4.37, 4.48], [8.37, 1.93, 10.06], [8.92, 4.72, 7.1], [8.25, 0.25, 0.79], [1.51, 1.92, 8.43], [2.44, 0.42, 6.19], [10.44, 9.43, 8.86], [5.96, 2.5, 3.29], [5.3, 7.04, 9.48], [10.62, 3.82, 0.22], [3.92, 9.74, 11.32], [8.27, 9.97, 10.33], [7.93, 9.02, 7.91], [1.25, 1.46, 1.45], [4.76, 4.37, 5.04], [4.58, 5.41, 7.59], [10.84, 6.75, 4.28], [8.85, 11.43, 8.26], [6.67, 4.82, 3.21], [11.29, 11.07, 2.55], [11.17, 6.11, 7.2], [5.25, 4.51, 0.94], [4.85, 2.93, 9.75], [10.46, 10.45, 0.18], [7.3, 3.43, 5.4], [2.53, 3.37, 2.76]], "Si": [[8.84, 10.32, 0.38], [11.21, 4.85, 10.62], [5.39, 6.74, 7.93], [3.49, 1.68, 6.06], [5.5, 2.53, 8.37], [6.1, 3.81, 4.37], [8.92, 9.89, 8.85], [2.87, 9.26, 0.89], [2.72, 2.14, 1.73], [7.84, 3.57, 6.91], [3.58, 7.95, 5.85], [2.54, 10.55, 7.11], [8.08, 1.31, 8.63], [1.23, 3.48, 8.38], [10.34, 4.93, 7.84], [9.89, 3.55, 1.63], [0.12, 1.15, 2.58], [11.4, 5.48, 3.49], [0.3, 9.07, 8.02], [0.01, 10.0, 1.32], [4.8, 9.24, 3.16], [7.73, 7.95, 6.63]]}}, "density": {"method": "The volume that VASP's r²SCAN+rVV10 gave after the learned potential's quench.", "known_error": "It was 4% from the measured density (root mean square) in 45 oxide glasses and dense films.", "g_per_cm3": 3.05}, "thermal_conductivity": {"method": "Calculated by the harmonic theory of Allen and Feldman, in r²SCAN+rVV10 without spin, by our plane-wave PAW DFT code. That relaxed the cell's atoms again at its volume, to 0.003 eV/Å, and found its force constants by perturbation theory, at 500 eV and Γ. They were interpolated to 4×4×4 wavevectors, with the long-ranged forces of the Born charges. A mode's diffusivity sums its couplings to the others by the heat flux, and we gave that sum's delta function a Gaussian's standard deviation of 1.4 meV, which is four spacings of the lower half of the modes. The modes have Bose–Einstein statistics, and the structure is frozen at every temperature. Anharmonicity, the long free paths of sound waves, any electrons' heat and a film's interfaces are left out.", "known_error": "It usually reads low, and it failed its check on films. For about 55 bulk oxide glasses at room temperature, it gave a median 0.8 of the measured value, and 0.65 to 1.1 for eight in ten. About a quarter of those were measured as diffusivities, which we multiplied by our own heat capacities. For 19 oxide and nitride films the median was 0.8 too, but that range was 0.5 to 1.6, and it predicted the changes between one laboratory's films no better than assuming none. In–Zn and In–Ga–Zn oxides read 0.45 to 0.75, and no oxide of Hf or Zr could be checked. Other temperatures are nearly unchecked, and the cold values can be much lower still, as Si₃N₄'s was at 100 K.", "at_300_k_w_per_m_k": 0.714, "along_x_y_and_z_at_300_k_w_per_m_k": [0.682, 0.66, 0.799], "by_temperature_w_per_m_k": {"100 K": 0.364, "150 K": 0.499, "200 K": 0.594, "250 K": 0.662, "300 K": 0.714, "400 K": 0.783, "500 K": 0.827, "600 K": 0.855}}, "dielectric_response": {"method": "Perturbation theory in r²SCAN+rVV10 by our DFT code, on a shifted 2×2×2 mesh, with the ions' part from the harmonic modes at Γ. One soft mode can dominate that part in a cell.", "known_error": "These weren't themselves checked against measurements. In 356 oxide cells both constants were a median 2% above those of a method in VASP, whose static constant erred by about 25% against measured oxides. That one was 1.6 to 1.8 times too high for five of nine films with much La or Zr, and only 0.4 to 0.6 of the four highest measured constants, those of Nb₂O₅, SrTa₂O₆, LaLuO₃ and a bismuth borate.", "electronic_dielectric_constant": 2.42, "static_dielectric_constant": 6.14, "mean_born_charges_e": {"Al": 2.65, "Ba": 2.58, "O": -1.71, "Si": 3.11}}, "run_times": ["r²SCAN+rVV10 relaxation, perturbation theory with a field and Allen–Feldman sums in our DFT code (100 atoms): 408 s on 16 vCPUs (AMD EPYC)."]}